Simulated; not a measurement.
{"formula": "MgAl2Br8", "space_group": "C2/c", "property": "band gap", "method": {"name": "HSE06, without phonons or spin–orbit coupling, but for the values that name the coupling", "program": "dft"}, "notes": ["HSE06's band edges were sought on its k-mesh, at points where the ground state's bands lie at or near their edges, and where its own levels pointed to a narrower gap. So a place that symmetry doesn't fix is usually taken from those bands, and is only rough.", "Coordinates of k are in the reciprocal axes of the conventional cell."], "caution": "The crystal's structure or ground state is in some doubt; see the notes after the results.", "structure": {"cell": {"a": 18.106, "b": 7.96, "c": 12.368, "beta": 131.67}, "sites": [["Mg", "4e", 0, -0.0073, 0.25], ["Al", "8f", 0.0881, 0.2547, 0.533], ["Br", "8f", 0.0729, 0.2327, 0.19], ["Br", "8f", 0.0898, 0.2547, 0.7239], ["Br", "8f", 0.1598, 0.0115, 0.5302], ["Br", "8f", 0.1661, 0.4887, 0.5514]], "relaxed_in": "r²SCAN+rVV10", "starting_structure": "a calculated one from the Alexandria database"}, "values": {"band_gap_eV": 5.21, "gap_type": "indirect, but nearly direct", "valence_top_at": "near k = (0.08, 0.27, 0.04)", "conduction_bottom_at": "Γ", "least_direct_gap_eV": 5.22, "least_direct_gap_at": "Γ", "band_gap_with_spin_orbit_eV": 5.13}, "ground_state": {"method": "r²SCAN+rVV10", "program": "dft", "energy_above_hull_meV_per_atom": 0, "band_gap_eV": 4.62, "magnetic_order": "none"}, "notes_on_the_results": {"notes": ["At their nearest, the two edges' k-points lie 0.22 Å⁻¹ apart.", "The gap with spin–orbit coupling is HSE06's, less the 0.08 eV that the coupling takes from the gap in r²SCAN on this structure.", "The remaining notes are on the crystal's structure and ground state.", "The crystal's relaxation moved far from the starting structure."], "on_the_method": {"known_error": "In our tests on ten ionic halides to which it gave 4 to 6 eV, HSE06 was 1.1 to 2.6 eV narrower than the measured band gap."}}, "run_times": {"this_property": ["HSE06 single point with band energies (22 atoms, 12 k-points, bands at 5 k-points): 23 s on 32 vCPUs (AMD EPYC).", "r²SCAN single point (22 atoms, 18 k-points): 7 s on 4 vCPUs (AMD EPYC).", "r²SCAN single point (22 atoms, 60 k-points): 19 s on 16 vCPUs (Intel Xeon).", "r²SCAN single point with band energies, 3 runs (22 atoms, 18 k-points): from 5 s (bands at 15 k-points) to 17 s (bands at 47 k-points) on 16 vCPUs, summing to 36 s.", "r²SCAN+SOC single point with band energies (22 atoms, 18 k-points, with a search for the band edges over many further k-points): 26 s on 16 vCPUs (Intel Xeon).", "Together these used 34 vCPU-minutes.", "Of these, the runs added for a study of the band edges with spin–orbit coupling (methods run: r²SCAN, r²SCAN+SOC) used 22 vCPU-minutes.", "A calculation may also rest on runs that weren't added for it."]}}